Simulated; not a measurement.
{"material": "amorphous C₆₅Si₃₅ at 2.189 g/cm³", "family": "covalent amorphous films", "design": {"base": "C", "second": "Si", "second_percent": 35, "third": null, "third_percent": 0, "fourth": null, "fourth_percent": 0, "packing": 80}, "nominal_atomic_percent": {"C": 65.0, "Si": 35.0}, "method": "One cell of this glass, which learned potentials quenched from the melt and DFT then relaxed. One cell's values scatter about the glass's. Springs hindered gas molecules from forming while it was hot, and where there is Si they also hinder any O from bonding to C or H. The density is an input. So fast a quench leaves far more dangling bonds than a real film has, and the composition may really crystallise or unmix. VASP then calculated the cells in r²SCAN+rVV10 at one k-point, without spin. A cell counts as relaxed if no force is over 0.15 eV/Å. A learned potential proposes how the ions follow a strain or a field, and directions in which it slides are pinned. That can leave one cell's modulus a fifth too high. The moduli are Voigt's averages, an upper bound. Neighbours are counted within 0.4 Å of the sum of their covalent radii but not across four-membered rings, and their means are over the atoms other than hydrogen. The mean bond length averages each kind of bond's median, and leaves out bonds to hydrogen. The formation energy is from the elements' crystals and molecules, whose runs had their own cutoff and k-meshes, with no correction. The electrons' responses are plain r²SCAN's. The spectrum is of independent electrons on a finer mesh, with the empty bands raised by HSE06's shift. The index is at 633 nm, from ε∞ in a finite field, with that spectrum's dispersion. A defect's absorption can pull a cell's index below √ε∞.", "check_against_measurements": {"summary": "Against measurements on deposited films, at their measured densities, this method's mean error, and its root-mean-square error in a change, were: Young's modulus 15% high and 31% (9 cases, and 4 with no value); index 31% high and 76% (10 cases, and 7 with no value); dielectric constant κ 4% low and 23% (13 cases, and 1 with no value). Over amorphous materials of all sorts, they were 1% high and 2% for 50 bond lengths, and 1% high and 13% for 53 coordination numbers. The index did no better than predicting no change. No formation energy or thermal conductivity was compared.", "properties": {"Young's modulus": {"bar": "missed, with an error in a change of 31%, against a bar of 22% and 143% for predicting no change", "least_change_taken_as_resolved": "37%"}, "dielectric constant κ": {"bar": "missed, with an error in a change of 23%, against a bar of 15% and 40% for predicting no change", "least_change_taken_as_resolved": "27%"}, "mean bond length": {"bar": "missed, with an error in a change of 2.7% among films, against a bar of 2% and 22% for predicting no change", "least_change_taken_as_resolved": "4%"}, "mean coordination number": {"bar": "missed, with an error in a change of 13% (15% among films), against a bar of 10% and 69% for predicting no change", "least_change_taken_as_resolved": "17%"}}, "failed": {"refractive index": "an error in a change of 76%, against a bar of 3.5% and 18% for predicting no change"}}, "atoms_in_the_cell": {"C": 65, "Si": 35}, "density_g_per_cm3": 2.189, "youngs_modulus_gpa": 142.948, "mean_coordination": 3.4, "mean_bond_length_angstrom": 1.82, "formation_energy_ev_per_atom": 0.503, "pressure_gpa": -2.326, "bulk_modulus_gpa": 92.589, "shear_modulus_gpa": 57.516, "hse06_gap_between_levels_at_gamma_ev": 0.185, "failures": ["It gave no response to a field. Its gap in r²SCAN is under 0.25 eV, which is too narrow for a finite field."], "structure_from_the_learned_potential": {"cubic_cell_side_angstrom": 11.019, "positions_angstrom": {"C": [[0.208, 6.752, 2.366], [0.924, 9.462, 2.505], [10.809, 7.628, 1.37], [8.215, 1.771, 2.003], [10.645, 0.335, 0.908], [10.177, 5.468, 7.433], [5.404, 9.341, 7.314], [4.461, 7.584, 1.051], [10.114, 0.761, 5.56], [0.094, 9.034, 1.483], [3.317, 5.648, 5.988], [10.433, 9.975, 0.682], [1.153, 10.309, 9.146], [1.034, 3.003, 6.606], [9.576, 5.866, 0.108], [1.017, 8.893, 9.055], [6.461, 2.072, 7.703], [0.038, 3.081, 3.508], [8.279, 1.768, 3.357], [9.526, 8.696, 8.832], [10.592, 3.407, 0.537], [1.412, 8.63, 3.543], [1.9, 10.884, 3.977], [1.36, 6.47, 9.113], [1.344, 6.913, 5.979], [9.909, 7.216, 0.373], [1.183, 10.84, 2.722], [4.914, 8.121, 6.63], [4.895, 0.141, 9.845], [10.252, 4.868, 0.94], [6.518, 9.214, 8.212], [3.579, 8.157, 6.09], [1.584, 5.285, 9.776], [3.028, 9.41, 5.596], [3.764, 2.557, 8.485], [3.452, 2.056, 0.431], [6.651, 4.534, 0.106], [4.429, 8.995, 0.767], [0.914, 7.296, 3.536], [10.794, 8.366, 8.447], [9.18, 3.489, 5.674], [2.818, 6.955, 5.946], [3.54, 6.953, 0.187], [6.566, 4.789, 9.842], [0.786, 6.514, 4.711], [5.685, 6.918, 6.614], [10.994, 4.581, 3.398], [2.135, 9.543, 4.479], [10.266, 0.177, 6.633], [2.925, 0.869, 5.939], [3.557, 10.424, 9.941], [0.234, 5.245, 4.603], [6.766, 4.158, 1.346], [3.57, 9.222, 10.695], [0.608, 0.768, 1.85], [4.632, 10.561, 7.133], [7.696, 2.021, 8.237], [10.848, 5.361, 2.2], [5.457, 2.259, 3.066], [2.33, 0.021, 9.494], [2.913, 7.976, 10.406], [3.554, 10.62, 6.222], [1.868, 7.807, 9.495], [2.164, 0.984, 4.776], [9.122, 4.955, 8.141]], "Si": [[10.58, 0.199, 8.468], [9.316, 8.853, 10.697], [8.211, 5.752, 9.556], [0.349, 6.815, 7.568], [4.949, 1.081, 8.228], [7.177, 8.878, 0.595], [0.017, 2.427, 8.067], [4.493, 3.777, 3.191], [7.887, 7.949, 8.242], [6.515, 10.201, 9.758], [5.342, 10.224, 1.752], [2.973, 3.49, 1.415], [7.446, 6.669, 6.379], [6.964, 9.222, 3.023], [4.856, 5.307, 6.909], [9.444, 1.762, 0.513], [7.717, 4.608, 5.186], [6.042, 3.262, 6.216], [6.46, 5.115, 2.915], [0.756, 3.566, 9.921], [4.714, 4.354, 9.103], [6.58, 1.877, 4.324], [5.99, 7.3, 2.075], [0.776, 2.635, 1.862], [6.499, 2.323, 1.574], [10.817, 4.343, 6.121], [8.393, 0.815, 9.528], [8.936, 3.182, 7.531], [2.568, 1.93, 9.867], [3.128, 5.205, 10.814], [3.237, 4.062, 5.097], [4.944, 1.112, 0.438], [1.405, 2.675, 4.75], [9.665, 2.173, 4.461], [2.874, 2.54, 6.863]]}}, "structure_relaxed_by_dft": {"cubic_cell_side_angstrom": 11.019, "positions_angstrom": {"C": [[0.272, 6.729, 2.335], [1.008, 9.437, 2.464], [10.898, 7.604, 1.32], [8.231, 1.757, 1.972], [10.703, 0.316, 0.878], [10.143, 5.48, 7.412], [5.392, 9.356, 7.363], [4.453, 7.61, 1.071], [10.097, 0.725, 5.535], [0.191, 9.006, 1.43], [3.341, 5.631, 5.895], [10.502, 9.955, 0.642], [1.149, 10.312, 9.134], [1.015, 3.016, 6.629], [9.586, 5.859, 0.106], [1.016, 8.897, 9.054], [6.424, 2.074, 7.687], [0.053, 3.076, 3.518], [8.283, 1.757, 3.331], [9.522, 8.669, 8.815], [10.61, 3.381, 0.53], [1.479, 8.599, 3.521], [1.906, 10.85, 3.996], [1.329, 6.47, 9.127], [1.345, 6.882, 5.967], [9.956, 7.201, 0.34], [1.231, 10.81, 2.711], [4.905, 8.142, 6.7], [4.884, 0.149, 9.896], [10.27, 4.859, 0.932], [6.53, 9.243, 8.244], [3.576, 8.138, 6.144], [1.571, 5.287, 9.787], [2.999, 9.381, 5.652], [3.769, 2.61, 8.531], [3.42, 2.04, 0.482], [6.589, 4.534, 0.09], [4.377, 9.022, 0.839], [0.978, 7.272, 3.515], [10.8, 8.39, 8.404], [9.145, 3.486, 5.657], [2.834, 6.925, 5.935], [3.554, 6.971, 0.179], [6.504, 4.799, 9.827], [0.788, 6.518, 4.712], [5.718, 6.943, 6.62], [10.977, 4.577, 3.408], [2.15, 9.51, 4.491], [10.261, 0.148, 6.618], [2.853, 0.829, 6.012], [3.534, 10.447, 9.996], [0.167, 5.259, 4.596], [6.772, 4.179, 1.332], [3.513, 9.261, 10.774], [0.656, 0.749, 1.837], [4.595, 10.561, 7.197], [7.668, 2.042, 8.229], [10.878, 5.352, 2.179], [5.47, 2.304, 3.014], [2.318, 0.028, 9.5], [2.89, 7.993, 10.434], [3.507, 10.6, 6.292], [1.853, 7.812, 9.509], [2.107, 0.93, 4.832], [9.116, 4.955, 8.149]], "Si": [[10.56, 0.176, 8.445], [9.348, 8.844, 10.699], [8.206, 5.764, 9.568], [0.326, 6.827, 7.553], [4.931, 1.095, 8.272], [7.226, 8.893, 0.651], [11.001, 2.406, 8.072], [4.497, 3.824, 3.179], [7.892, 7.953, 8.212], [6.525, 10.214, 9.796], [5.361, 10.221, 1.81], [2.96, 3.518, 1.422], [7.48, 6.789, 6.255], [6.992, 9.231, 3.093], [4.889, 5.334, 6.835], [9.466, 1.741, 0.491], [7.701, 4.639, 5.131], [6.035, 3.284, 6.194], [6.455, 5.163, 2.905], [0.735, 3.547, 9.917], [4.665, 4.404, 9.048], [6.559, 1.854, 4.291], [6.037, 7.32, 2.04], [0.778, 2.626, 1.87], [6.539, 2.344, 1.529], [10.792, 4.334, 6.112], [8.382, 0.826, 9.519], [8.914, 3.185, 7.521], [2.543, 1.949, 9.9], [3.15, 5.24, 10.772], [3.241, 4.003, 5.097], [4.942, 1.117, 0.494], [1.387, 2.628, 4.774], [9.664, 2.153, 4.455], [2.834, 2.541, 6.916]]}}, "run_times": ["melt and quenches on learned NEPs in LAMMPS, and an anneal on PET-MAD-S 1.6, 6 runs (100 atoms): 4,843 to 5,359 s each on 4 vCPUs (AMD EPYC).", "r²SCAN+rVV10 relaxation in VASP, 5 runs (100 atoms): 256 to 1,002 s each on 16 vCPUs (AMD EPYC, Intel Xeon).", "a step, with no result, 3 runs: 39 to 89 s each on 16 vCPUs (AMD EPYC, Intel Xeon).", "r²SCAN+rVV10 elastic constants in VASP, 5 runs (100 atoms): 519 to 1,454 s each on 16 vCPUs (AMD EPYC, Intel Xeon).", "HSE06 levels in VASP, 3 runs (100 atoms): 67 to 520 s each on 16 vCPUs (AMD EPYC, Intel Xeon).", "r²SCAN optical spectrum in VASP, 3 runs (100 atoms): 473 to 484 s each on 16 vCPUs (AMD EPYC, Intel Xeon)."]}